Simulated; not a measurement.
{"formula": "Ba2Y2O5", "space_group": "C2/m", "property": "point defect", "of": {"defect": "Mg on Y's site"}, "method": {"name": "HSE06 supercell at one k-point, with the atoms held where r²SCAN left them after a search in PBEsol, and corrected for its size", "program": "VASP 6.6.1, with our DFT code for the band gap and the permittivities, and pydefect 0.10.1 for the correction", "known_error": "Only two deep acceptors' levels were checked, which were 0.06 and 0.13 eV deeper than measured; it binds localised holes less deeply than our study in r²SCAN, by up to 2 eV in the widest gaps."}, "notes": ["Charges from +1 to −1 were calculated, in a supercell of 72 atoms whose images lie 11.1 Å apart. There, at one mean-value k-point, away from Γ, VASP relaxed nine defect structures with PBEsol, and then, with r²SCAN, the best at each charge that the defect held. A relaxation stops, often at its first step in the second functional, once it is predicted to gain under 4 meV more in the first or 8 meV in the second, and that gain is counted. One that runs out of steps may have up to 50 meV left. The size correction (after Kumagai and Oba) uses a static permittivity of 13.9 to 19.9 by axis.", "This Mg has no valence electron left to give once the defect's charge is −1, so at +1 the further holes are on the host's atoms. Only the nearest neighbours are listed, so longer bonds may be left out.", "The remaining notes are on the crystal's structure and ground state.", "The gap in r²SCAN is typically 20 to 30% too narrow, by our tests."], "caution": "Some of these results are doubtful; see the notes after them.", "structure": {"cell": {"a": 12.346, "b": 4.299, "c": 7.082, "beta": 123.71}, "sites": [["Ba", "4i", 0.3702, 0, 0.0214], ["Y", "4i", 0.1125, 0, 0.4132], ["O", "2a", 0, 0, 0], ["O", "4i", 0.1133, 0, 0.7265], ["O", "4i", 0.3442, 0, 0.6188]], "relaxed_in": "r²SCAN", "starting_structure": "a calculated one from the Alexandria database"}, "values": {"host_band_gap_eV": 4.35, "stable_charges": [1, -1], "transition_levels": [{"charges": "+1/-1", "above_valence_band_eV": 0.94, "below_conduction_band_eV": 3.41}]}, "ground_state": {"method": "r²SCAN", "program": "our DFT code", "energy_above_hull_meV_per_atom": 56, "magnetic_order": "none"}, "notes_on_the_results": {"notes": ["VASP then ran HSE06 on three of the defect's structures and on the perfect cell, with the atoms held. Those are the states that were stable in r²SCAN or might become so, and the hybrid hasn't tested any other charge. The valence-band top is the perfect cell's highest level, moved by r²SCAN's step from its k-point to the true top, and the gap of 4.3 eV is HSE06's by our DFT code.", "As the Fermi level rises through the gap, the defect's charge goes from +1 to −1. (+1/−1) lies 0.94 eV above the valence-band top and 3.41 eV below the conduction-band bottom. It takes more than one electron at once (negative U), and there the charge 0 lies 0.25 eV higher.", "Counting from the valence-band top, the study from r²SCAN's energies, in the same gap, has (+1/0) unsettled at 0.80 eV; (0/−1) at 1.00 eV. That study's energy at a charge of 0 isn't plain r²SCAN's, whose self-interaction tends to spread a carrier. The trapped hole's energy is taken from its orbital, as calculated in the same structure without that carrier.", "At a charge of −1, it has 4 O at 2.02 to 2.14 Å, where Y had 6 O at 2.21 to 2.45 Å (of which 2 O are now 2.87 to 2.98 Å away), and lies 0.4 Å off the site. At a charge of +1, it has 6 O at 2.12 to 2.30 Å, where Y had 6 O at 2.21 to 2.45 Å, and lies 0.4 Å off the site, and two O have formed a bond of 1.54 Å.", "At a charge of +1, HSE06 leaves a force of 0.8 eV/Å, net of any in the perfect cell, on an atom, so that state might gain up to some tenths of an eV by relaxing. With self-interaction taken out, the study in r²SCAN traps a hole 1.00 eV from the valence-band top, at a charge of 0. Methods can differ by half an eV or more on such a carrier, even on one structure.", "HSE06 often makes so wide a gap too narrow, by a few tenths of an eV or, in the widest, by over 2 eV, so levels may lie further from one edge or both than is given, and one just inside the true gap may be missed.", "The remaining notes are on the crystal's structure and ground state.", "Another structure of this formula, one built by analogy in space group Pbam, lies 5 meV per atom below the crystal."]}, "run_times": {"this_property": ["Our DFT code, r²SCAN single point (9 atoms, 72 k-points): 7 s on 4 vCPUs (Intel Xeon Platinum 8488C).", "Our DFT code, HSE06 single point with band energies (9 atoms, 36 k-points, bands at 3 k-points): 29 s on 16 vCPUs (AMD EPYC).", "Our DFT code, r²SCAN single point with band energies (9 atoms, 135 k-points, bands at 4 k-points): 6 s on 4 vCPUs (AMD EPYC 9R45).", "Our DFT code, r²SCAN DFPT Γ-point phonons, permittivity and Born charges with their ground state (9 atoms, 72 k-points, further k-points of its own for the field's response): 19 s on 16 vCPUs (AMD EPYC).", "pydefect, finite-size charge corrections, 19 runs: 2 to 3 s each on 4 vCPUs, summing to 39 s.", "Its runs, timed or not, include those on the perfect crystal, and the semilocal search for the defect's structures."]}}